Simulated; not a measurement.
{"film": "amorphous In–Ga–Zn oxide (In:Ga:Zn = 1:2:1)", "defect": "one added H", "method": "Plane-wave PAW DFT in VASP 6.6.1, with the potentials In_d, Ga_d_GW, Zn, O and H, at 450 eV, in a periodic amorphous cell of about 72 metal atoms, made self-consistent at the one k-point (¼, ¼, ¼). Each run begins with a rough one in PBEsol, which in a charged cell gives a BRMIX warning, as it starts from neutral atoms. Every run is a single point at a structure that r²SCAN relaxed in our DFT code, in a cell that a learned potential had quenched. A defect's structure is a minimum from a search about one site. It needn't be the lowest there, nor its charge the stable one. The cell has one defect for about 100 O, and a uniform background cancels any charge. Its O are matched to the perfect film's by the least movement, which also names any vacant site, and a distance from the defect is from the nearest of that site and its H. r²SCAN and LAK are meta-GGAs, and HSE06 is a screened hybrid. A quadrupole coupling, as NMR sees it, is C_Q = eQV_zz/h, where V_zz is the largest principal value in size of the electric field gradient at the nucleus, with the atoms at rest and no spin. η is that tensor's asymmetry, from 0 to 1, and near 1 the sign of C_Q means little. Q is 2.85783 for ²H, −25.58 for ¹⁷O, 772 for ¹¹⁵In, 107 for ⁷¹Ga and 122 for ⁶⁷Zn, in mb (Pyykkö, Mol. Phys. 116, 1328, 2018), the last good to 8%. The cores are frozen, so their polarisation is left out. The atoms described are any H, any hydroxyl's O, the nearest metal to any H on metal and, where electrons are trapped, the nearby metal or pair of metals whose spheres gain most s electrons in r²SCAN. Beside an H, those must also match the metals that hold the electrons in our DFT code. If that leaves no O or no metal, the most changed one is added, which is that within 4 Å whose 1s level the defect moves most, up or down. In, Ga and Zn count as bonded to O within 2.65, 2.35 and 2.5 Å, and to H within 2.45, 2.2 and 2.25, and H to O within 1.3.", "film's_making": "The film is modelled by 8 cubic, periodic and stoichiometric cells of 171 atoms, with no surface and no hydrogen of their own. A learned potential cooled each from a melt, at 10 K/ps from 1,900 to 700 K, at no pressure. r²SCAN relaxed the cells to zero pressure, though a cube keeps a shear stress of about 1 GPa, and aged them: it put a vacancy (neutral, and +2) or a proton at each O, or a hydride beside each metal atom, relaxed, undid that and relaxed again, and kept any form that was over 0.04 eV lower with no O–O or metal–metal bond. A wider search can still find lower ones. A sputtered or ALD film isn't made so, and its structure may differ.", "known_errors": "Against PySCF's r²SCAN with all electrons in 11 small molecules, the gradients at In, Ga and Zn were on average 10 to 12% too small with the usual potentials, and 2 to 4% with semicore ones, which free the next s and p shells. With either they were about 4% too small at O, and 3% too large at H. In four cells of amorphous InGaZnO₄, semicore potentials raised In's by 10%, Ga's by 9% and Zn's by 4%. No value here is corrected for that. In five defects' cells with the usual potentials, a cutoff of 600 eV or four k-points moved an element's in r²SCAN by under 1% on average. No larger cell was tried, and no second code has repeated a film.", "lab_check": "Against seven measured couplings of Zn, Ga and O in crystalline oxides and hydroxides, r²SCAN's median miss was 20%, which misses our bar of 15%, LAK's 20% and HSE06's 18%. r²SCAN's were 20 to 26% too small at three Ga, 43% at the one Zn, and up to 17% too large at three O. With semicore potentials, which we tried afterwards, its median miss was 18%. We found none at In or H, or in a film.", "series": "Quadrupole couplings: added H atoms in amorphous In–Ga–Zn oxide (In:Ga:Zn = 1:2:1)", "cell": {"name": "cell 6, site 110", "atoms_with_no_defect": "In18 Ga36 Zn18 O99", "side_Å": 13.02, "film's_density_g/cm³": 5.66}, "charge": "−1", "hydrogen_is": "H on metal", "atoms_within_4_Å_of_the_defect_or_described_below,_by_their_numbers_in_this_cell,_xyz_in_Å": "H 171: 0.00 0.00 0.00; In 5: -0.10 0.40 -1.65; O 94: -1.42 -0.51 1.57; Ga 37: -1.09 1.25 1.91; O 148: 2.13 1.02 -1.18; O 128: -0.70 2.48 0.65; O 93: 1.32 -1.82 -1.59; O 110: -1.93 -0.46 -2.29; O 100: 2.47 -1.44 1.17; Ga 20: -0.84 -2.22 2.00; Ga 29: 1.65 -2.63 0.08; In 8: 3.16 0.35 0.58; O 109: 0.01 -3.26 0.72; O 80: 0.34 1.25 3.13; O 82: -3.23 1.17 0.08; O 81: -1.18 2.19 -2.39; Zn 67: -2.18 2.75 -0.68; In 1: -3.35 -1.05 0.81; Zn 56: 2.47 -0.41 -2.62; O 132: 0.86 0.21 -3.56; O 117: -2.73 -2.66 -0.56; Ga 46: 2.26 2.83 -1.41", "about_this_form": ["This form came from a search for H on metal, which usually isn't the lowest at this charge: in r²SCAN a hydroxyl beside a metal–metal bond is often lower."], "nuclei": [{"nucleus": "²H of atom 171", "is": "an H on metal", "neighbours_(and_how_many_O_each_metal_has)": "In at 1.70 Å (5 O); nearest O at 2.17 and 2.64 Å", "C_Q_MHz": {"r²SCAN": 0.066, "LAK": 0.069, "HSE06": 0.066}, "η": {"r²SCAN": 0.08, "LAK": 0.09, "HSE06": 0.09}}, {"nucleus": "¹⁷O of atom 110", "is": "the most changed O within 4 Å", "neighbours_(and_how_many_O_each_metal_has)": "Ga at 1.80 Å (4 O), Zn at 1.96 Å (4 O), In at 2.13 Å (5 O)", "from_the_defect_Å": 3.04, "in_the_perfect_film": "Ga at 1.81 Å (4 O), Zn at 2.01 Å (4 O), In at 2.06 Å (5 O)", "moved_from_there_Å": 0.17, "in_the_perfect_film_in_r²SCAN": {"C_Q_MHz": -4.91, "η": 0.9}, "C_Q_MHz": {"r²SCAN": -4.0, "LAK": -3.71, "HSE06": -4.22}, "η": {"r²SCAN": 0.73, "LAK": 0.71, "HSE06": 0.73}}, {"nucleus": "¹¹⁵In of atom 5", "is": "the nearest metal to an H on metal", "neighbours": "O at 2.13, 2.15, 2.22, 2.36 and 2.64 Å; H at 1.70 Å; nearest metal Zn at 2.87 Å", "from_the_defect_Å": 1.7, "in_the_perfect_film": "O at 2.06, 2.07, 2.13, 2.22 and 2.39 Å; nearest metal Zn at 2.96 Å", "moved_from_there_Å": 0.08, "in_the_perfect_film_in_r²SCAN": {"C_Q_MHz": -323, "η": 0.18}, "C_Q_MHz": {"r²SCAN": -480, "LAK": -474, "HSE06": -505}, "η": {"r²SCAN": 0.56, "LAK": 0.56, "HSE06": 0.56}}], "other_atoms_within_4_Å": {"columns": "the atom (and its neighbours), its distance from the defect in Å, C_Q in MHz in the perfect film in r²SCAN, the same here in r²SCAN, LAK and HSE06, and η here in r²SCAN", "rows": ["O 94 (InGa2) 2.17 -3.80 5.98 5.76 6.20 0.67", "Ga 37 (4 O) 2.53 12.1 -18.7 -18.8 -19.5 0.38", "O 148 (In2GaZn, was In2Ga) 2.64 5.89 3.98 3.79 4.10 0.47", "O 128 (InGaZn) 2.66 3.79 4.27 3.96 4.46 0.59", "O 93 (InGa2Zn) 2.75 2.50 4.73 4.50 4.85 0.46", "O 100 (InGaZn) 3.09 -4.47 -4.28 -3.99 -4.55 0.87", "Ga 20 (4 O) 3.11 10.5 14.1 14.0 14.6 0.57", "Ga 29 (4 O) 3.11 18.3 18.3 18.3 18.9 0.24", "In 8 (5 O) 3.24 -153 -155 -153 -166 0.60", "O 109 (Ga2Zn) 3.34 5.50 5.74 5.38 5.92 0.51", "O 80 (InGa2) 3.39 5.91 5.78 5.28 6.05 0.07", "O 82 (In2Zn2) 3.44 1.69 1.70 1.59 1.79 0.49", "O 81 (In2Zn2) 3.45 -1.94 1.97 1.88 -2.14 0.96", "Zn 67 (5 O) 3.57 8.4 -10.1 -10.3 -10.2 0.95", "In 1 (6 O) 3.60 199 245 241 256 0.58", "Zn 56 (4 O) 3.63 -32.8 -25.4 -25.7 -26.3 0.52", "O 132 (InGaZn) 3.67 4.75 -4.76 -4.47 -5.01 0.78", "O 117 (InGa2) 3.86 5.80 5.82 5.44 6.02 0.16", "Ga 46 (4 O) 3.88 11.0 10.0 10.1 10.5 0.22"]}, "run_times": ["r²SCAN ground state, with core levels and field gradients, in VASP, 2 runs (171 to 172 atoms): 744 to 1,251 s each on 16 vCPUs (AMD EPYC).", "LAK ground state, with core levels and field gradients, in VASP (172 atoms): 696 s on 16 vCPUs (Intel Xeon).", "HSE06 ground state, with core levels and field gradients, in VASP (172 atoms): 3,063 s on 16 vCPUs (Intel Xeon)."]}